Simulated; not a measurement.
{"formula": "Sc4GaSnC2", "space_group": "P-6m2", "property": "optical response and colour of a metal", "method": {"name": "r²SCAN", "program": "dft", "known_error": "In our tests on 21 metals, its reflectance near 633 nm missed the measured one by 4 percentage points in the median, but by 19 to 28 in copper, TiN and AuAl₂, and in an earlier test by 38 in VN."}, "notes": ["The spectrum is that of independent particles, without local fields or spin–orbit coupling. The free electrons' damping isn't calculated, but taken as 0.1 eV. The transitions between bands are smeared by 0.1 eV, and their lifetimes, which would smooth peaks and dips, are left out.", "A reflectance is a flat surface's at normal incidence, and the colour is that of its mirror reflection in daylight. They and ε are means over polarisations. The film is free-standing and has that mean ε, and the sunlight is AM1.5G. The sphere is far smaller than the wavelength, and a value for a range is a mean over photon energy.", "The lowest plasmon is taken as the first energy at which ε₁ rises through zero with an ε₂ under 2, or under 5 if that zero is sharp. The strongest peak of energy loss can lie far higher. Over 8 eV ε₁ often grazes zero, so the plasmon can be many eV wide, and another zero could have counted. Its energy hasn't been tested against measurement."], "structure": {"cell": {"a": 3.339, "c": 14.681}, "sites": [["Sc", "2g", 0, 0, 0.326], ["Sc", "2h", "1/3", "2/3", 0.159], ["Ga", "1a", 0, 0, 0], ["Sn", "1d", "1/3", "2/3", 0.5], ["C", "2i", "2/3", "1/3", 0.246]], "relaxed_in": "r²SCAN", "starting_structure": "a calculated one from the Open Quantum Materials Database"}, "values": {"unscreened_plasma_energy_of_free_electrons_eV": 4.49, "least_unscreened_plasma_energy_over_polarisations_eV": 0.27, "polarisation_of_plasmon_and_onset": "across c", "lowest_plasmon_eV": 12.95, "interband_onset_eV": null, "reflectance_percent": {"450 nm": 40, "550 nm": 53, "633 nm": 55, "650 nm": 55}, "permittivity_at_633_nm": {"ε1": -0.7, "ε2": 16}, "interband_ε2": {"0.5 eV": 6.7, "0.75 eV": 17, "1 eV": 14, "1.25 eV": 19, "1.5 eV": 20, "2 eV": 15, "3 eV": 8.7, "5 eV": 7.6}, "plasmonic_quality_−ε1/ε2_at_633_nm": 0.04, "colour_CIELAB": {"L*": 77, "a*": -2, "b*": 12, "C*": 12}, "sunlight_absorbed_by_an_opaque_piece_percent": 47, "daylight_through_a_10_nm_film_percent": 34, "width_of_hyperbolic_range_eV": 0.4, "absorption_of_a_small_sphere_in_water_um2_per_um3": {"400 to 700 nm": 20, "700 to 1350 nm": 5.6}, "mean_interband_ε2_from_800_to_2500_nm": 16}, "ground_state": {"method": "r²SCAN", "program": "dft", "energy_above_hull_meV_per_atom": 48, "magnetic_order": "none"}, "notes_on_the_results": {"notes": ["The free electrons' plasma energy is 4.49 eV (5.5 across c and 0.3 along c). The plasmon is given for light polarised across c, where the crystal conducts best. That polarisation's ε₁ first rises through zero at 1.39 eV, but with an ε₂ of 23 that is too damped to count as a plasmon. The lowest zero that is sharp, or has little loss, is the plasmon at 12.95 eV.", "Up to 8 eV, the mean ε₂ of the transitions between bands has local peaks of 19 at 0.8 eV, 20 at 1.5 eV and 12 at 4.2 eV. For light polarised across c, the ε₂ of the transitions between bands is already over 1 at 0.3 eV, the lowest energy that is looked at, so no onset is given. A clear window, in which it stays under 1 just above the plasmon, is looked for only where the plasmon lies under 5 eV.", "At 633 nm, by axis, ε is −7.5 + 17i across c and 13 + 14i along c. Depending on the polarisation, it reflects 61% across c and 43% along c, a contrast of 18 points.", "Between 0.5 and 5 eV, a small sphere of it in water absorbs with its most prominent peak at 3.00 eV, where its cross-section for each volume is 28 μm² per μm³ and ε is 0.30 + 7.5i for the polarisation that absorbs most. By 5 eV that cross-section has risen further, to 67. The sphere's plasmon needs ε₁ near −3.5 and a small ε₂.", "From 0.3 eV, the lowest energy that is looked at, to 0.70 eV the crystal is hyperbolic: ε₁ is negative for one polarisation and positive for another, and in both larger in size than ε₂. The loss matters least at 0.44 eV, where ε is −119 + 37i across c and 33 + 5.8i along c. Its upper end is set by the positive ε₁, and just beyond it ε is 20 + 21i along c."]}, "run_times": {"this_property": ["r²SCAN single point with independent-particle optics (8 atoms, 507 k-points, 105 bands, k·p interpolation between the k-points): 75 s on 4 vCPUs (AMD EPYC)."]}}